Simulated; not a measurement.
{"formula": "Ge5Si11", "space_group": "Cm", "property": "point defect", "of": {"defect": "Al on Ge's site", "site": ["Ge", "2a", 0.8702, 0, 0.0582]}, "method": {"name": "r²SCAN supercell at one k-point, searched from several starting structures in PBEsol, corrected for its size, and set against HSE06's band edges", "program": "VASP 6.6.1, with our DFT code for the band edges and the permittivity, and pydefect 0.10.1 for the correction", "known_error": "Twenty-four acceptors' levels were 0.26 eV from measured ones on average, and mostly too deep; formation energies were 0.5 eV off for Schottky and Frenkel pairs, nearly all in halides, and a like calculation of neutral oxygen vacancies was 0.8 eV off."}, "notes": ["Only the nearest neighbours are listed, so longer bonds may be left out."], "values": {"host_band_gap_eV": 1.05, "stable_charges": [0, -1], "transition_levels": [{"charges": "0/-1", "above_valence_band_eV": 0.02, "below_conduction_band_eV": 1.03, "kind": "shallow acceptor"}], "formation_energy_with_fermi_level_at_valence_band_top_eV": {"0": 0.9, "-1": 0.92}, "formation_energy_with_fermi_level_in_mid_gap_eV": 0.39, "growth_for_these_energies": {"favours_the_defect": "most", "chemical_potentials_from_elements_at_0_K_eV": {"Al": 0.0, "Ge": 0.0}, "in_equilibrium_with": ["the phases into which the crystal would decompose, in its place", "elemental Al", "elemental Ge"]}}, "structure": {"cell": {"a": 27.809, "b": 3.895, "c": 13.492, "beta": 113.83}, "sites": [["Ge", "2a", 0, 0, 0], ["Ge", "2a", 0.028, 0, 0.3565], ["Ge", "2a", 0.1241, 0, 0.4375], ["Ge", "2a", 0.4036, 0, 0.1725], ["Ge", "2a", 0.528, 0, 0.6073], ["Ge", "2a", 0.6534, 0, 0.0443], ["Ge", "2a", 0.7478, 0, 0.6263], ["Ge", "2a", 0.7795, 0, 0.4808], ["Ge", "2a", 0.8702, 0, 0.0582], ["Ge", "2a", 0.9038, 0, 0.9169], ["Si", "2a", 0.0295, 0, 0.8557], ["Si", "2a", 0.1222, 0, 0.9321], ["Si", "2a", 0.1537, 0, 0.7935], ["Si", "2a", 0.1549, 0, 0.2944], ["Si", "2a", 0.2475, 0, 0.3697], ["Si", "2a", 0.2467, 0, 0.8731], ["Si", "2a", 0.279, 0, 0.2312], ["Si", "2a", 0.2797, 0, 0.7366], ["Si", "2a", 0.372, 0, 0.3137], ["Si", "2a", 0.3721, 0, 0.8071], ["Si", "2a", 0.4039, 0, 0.6694], ["Si", "2a", 0.497, 0, 0.7498], ["Si", "2a", 0.4976, 0, 0.2463], ["Si", "2a", 0.5304, 0, 0.1109], ["Si", "2a", 0.623, 0, 0.1881], ["Si", "2a", 0.6228, 0, 0.6863], ["Si", "2a", 0.6539, 0, 0.5482], ["Si", "2a", 0.7482, 0, 0.1236], ["Si", "2a", 0.7762, 0, 0.9805], ["Si", "2a", 0.8741, 0, 0.5619], ["Si", "2a", 0.9033, 0, 0.4206], ["Si", "2a", 0.9959, 0, 0.4966]], "relaxed_in": "r²SCAN", "starting_structure": "a calculated one from the Open Quantum Materials Database"}, "ground_state": {"method": "r²SCAN", "program": "our DFT code", "energy_above_hull_meV_per_atom": 7, "magnetic_order": "none"}, "notes_on_the_results": {"notes": ["Charges from +1 to −1 were calculated, in a supercell of 96 atoms whose images lie 11.7 Å apart. There, at one mean-value k-point, away from Γ, VASP relaxed ten defect structures with PBEsol, and then, with r²SCAN, the best at each charge that the defect held. A relaxation stops, often at its first step in the second functional, once it is predicted to gain under 4 meV more in the first or 8 meV in the second, and that gain is counted. One that runs out of steps may have up to 50 meV left. The size correction (after Kumagai and Oba) uses a static permittivity of 12.6 to 12.7 by axis. Of three sites it is on the one that is lowest at a charge of −1, by 0.08 and 0.12 eV in PBEsol. Its other charges were started only there, and on another site its levels may differ. Of the ten sites that Ge has, only three were calculated.", "Aligned by the mean electrostatic potential, HSE06's valence-band top lies 0.22 eV below r²SCAN's, and its conduction-band bottom 0.11 eV above r²SCAN's, whose gap is 0.72 eV with the supercell's settings. Unless it is said below, a deep level stays put while those edges move, so its depth changes by that edge's shift.", "The level (0/−1) is shallow: no deeper state of its hole was found by a search that began in PBEsol, and a hydrogen-like model with a calculated band mass of 0.27 free-electron masses binds it by roughly 0.023 eV.", "At a charge of −1, it has 3 Ge at 2.42 Å and 1 Si at 2.41 Å, where Ge had 1 Si at 2.39 Å and 3 Ge at 2.43 Å.", "These energies put the crystal 7 meV per atom above its competing phases of other formulas, which is within the functional's error, so it is taken as level with them, which narrows the chemical potentials' range or fixes them.", "With the Fermi level less than 0.13 eV below the conduction-band bottom its energy is below zero, so it would form until it had pushed the Fermi level back.", "The remaining notes are on the crystal's structure and ground state.", "At its size, the gap in r²SCAN is typically 20 to 40% too narrow, by our tests, and can be under half the real one."]}, "run_times": {"this_property": ["Our DFT code, r²SCAN single point (32 atoms, 20 k-points): 22 s on 4 vCPUs (AMD EPYC).", "Our DFT code, HSE06 single point with band energies (32 atoms, 20 k-points, bands at 3 k-points): 5.2 min on 32 vCPUs (AMD EPYC).", "Our DFT code, r²SCAN single point with band energies (32 atoms, 48 k-points, bands at 4 k-points): 17 s on 16 vCPUs (AMD EPYC).", "Our DFT code, r²SCAN DFPT Γ-point phonons, permittivity and Born charges with their ground state (32 atoms, 80 k-points, further k-points of its own for the field's response): 23 min on 16 vCPUs (AMD EPYC).", "pydefect, finite-size charge corrections, 9 runs: 2 to 4 s each on 4 vCPUs (AMD EPYC), summing to 25 s.", "Its runs, timed or not, include those on the perfect crystal, and any on an element, but not those behind its hull of competing phases."]}}